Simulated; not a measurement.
{"formula": "Sr4SbAsO", "space_group": "I4mm", "property": "electric field gradients and quadrupole couplings", "method": {"name": "r²SCAN+rVV10", "program": "dft", "known_error": "In our tests on 74 crystals, 83 quadrupole couplings of various elements lay typically 10% from the measured ones, and within 25% four times in five, though small ones can be far off."}, "notes": ["The gradients are for atoms at rest. Vzz is the tensor's principal value of largest size. A coupling is the size of eQVzz/h, for the isotope's tabulated quadrupole moment Q (Stone, IAEA, INDC(NDS)-0833, 2021). A site's number counts its element's sites in the structure's order.", "Spin–orbit coupling is left out, which can move the gradients at and beside Sb. In our tests it moved some heavy elements' by next to nothing, and Bi's in Bi₂Se₃ by over half.", "The remaining notes are on the crystal's structure and ground state.", "The gap in r²SCAN+rVV10 is typically 20 to 30% too narrow, by our tests.", "With spin–orbit coupling a gap in r²SCAN+rVV10 is usually too narrow, so it needn't be nearer the real one than the gap without."], "values": {"sites": {"Sr1": {"Vzz_1e21_V_per_m2": -7.82, "asymmetry": 0.0, "isotope": "87Sr", "quadrupole_coupling_size_MHz": 57.7, "highest_NQR_line_MHz": 9.61}, "Sr2": {"Vzz_1e21_V_per_m2": 0.8, "asymmetry": 0.0, "isotope": "87Sr", "quadrupole_coupling_size_MHz": 5.92, "highest_NQR_line_MHz": 0.987}, "Sr3": {"Vzz_1e21_V_per_m2": -11.7, "asymmetry": 0.23, "isotope": "87Sr", "quadrupole_coupling_size_MHz": 86.3, "highest_NQR_line_MHz": 14.3}, "Sb": {"Vzz_1e21_V_per_m2": -3.4, "asymmetry": 0.0, "isotope": "121Sb", "quadrupole_coupling_size_MHz": 44.6, "highest_NQR_line_MHz": 13.4}, "As": {"Vzz_1e21_V_per_m2": -3.35, "asymmetry": 0.0, "Vzz_axis": "along c (towards a neighbouring Sr)", "isotope": "75As", "quadrupole_coupling_size_MHz": 25.2, "highest_NQR_line_MHz": 12.6}, "O": {"Vzz_1e21_V_per_m2": 2.99, "asymmetry": 0.0, "isotope": "17O", "quadrupole_coupling_size_MHz": 1.85, "highest_NQR_line_MHz": 0.555}}}, "structure": {"cell": {"a": 4.871, "c": 17.063}, "sites": [["Sr", "2a", 0, 0, 0], ["Sr", "2a", 0, 0, 0.3498], ["Sr", "4b", 0, 0.5, 0.1608], ["Sb", "2a", 0, 0, 0.8039], ["As", "2a", 0, 0, 0.5317], ["O", "2a", 0, 0, 0.1465]], "relaxed_in": "r²SCAN+rVV10", "starting_structure": "a calculated one, made by putting other elements into a structure from the Materials Project or the Crystallography Open Database and relaxing it with the learned potential PET-OMat"}, "ground_state": {"method": "r²SCAN+rVV10", "program": "dft", "energy_above_hull_meV_per_atom": 0, "magnetic_order": "none"}, "notes_on_the_results": {"notes": ["By Löwdin's projections, As's p orbital along the axis of Vzz holds 1.38 electrons, and the two across it 1.35 each on average. These counts move charge from anions to cations, so they compare only between sites with like neighbours, and to about 0.03 electron. In our tests an imbalance of under 0.2 electron followed the gradient poorly."]}, "run_times": {"this_property": ["r²SCAN+rVV10 single point with electric field gradients (7 atoms, 243 k-points): 16 s on 4 vCPUs (AMD EPYC).", "r²SCAN+rVV10 single point (7 atoms, 243 k-points): 20 s on 4 vCPUs (AMD EPYC).", "Together these used 2.4 vCPU-minutes."]}}